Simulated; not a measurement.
{"formula": "Ni1.5Fe0.5GeO4", "space_group": "Fd-3m", "property": "random alloy", "of": {"alloy": "(Ni1-xFex)2GeO4", "x": 0.25}, "method": {"name": "r²SCAN+U (U = 2.5 eV on Fe and 2.4 eV on Ni) on a special quasirandom cell of 56 atoms, at 0 K and without the entropy of mixing; the gap is HSE06's without spin–orbit coupling, from that cell's highest filled level to its lowest empty one", "program": "The DFT code, and icet 4.0 for the arrangement", "known_error": "In our tests on 44 magnetic insulators of 3d metals, HSE06 missed the measured gap, mostly an edge of absorption, by 0.7 eV on average, and was usually too wide."}, "notes": ["The gap is that of one small arrangement, whose outermost levels may lie on a few atoms, so it can differ in a larger cell.", "r²SCAN+U can choose the wrong magnetic order for an end member, or give one to a crystal that really has none.", "The cell holds only 4 Fe atoms, so it is a rough stand-in for a random alloy.", "The distances are means over each shared site's 6 nearest atoms.", "The formation energy is relative to Fe's fitted energy, Ni's fitted energy, diamond Ge and O₂'s fitted energy.", "Our list of phases has no other structure of this formula, so none was compared."], "structure": {"origin_choice": 2, "cell": {"a": 8.288}, "sites": [[{"Ni": 0.75, "Fe": 0.25}, "16c", 0, 0, 0], ["Ge", "8b", 0.375, 0.375, 0.375], ["O", "32e", 0.251, 0.251, 0.251]], "relaxed_in": "r²SCAN+U", "starting_structure": "one between the relaxed Ni2GeO4 and Fe2GeO4, both begun in the structure of Ni2GeO4, which is a calculated one from the Materials Project"}, "values": {"band_gap_eV": 2.04, "mixing_energy_meV_per_atom": 2.9, "interaction_parameter_eV_per_shared_site": 0.054, "formation_energy_eV_per_atom": -1.618, "net_spin_moment_μB_per_atom": 0.0, "mean_sizes_of_spin_moments_in_atomic_spheres_μB": {"Fe": 3.47, "Ni": 1.7, "O": 0.07}, "density_g_per_cm3": 5.89, "volume_Å3_per_atom": 10.16, "volume_above_vegards_law_percent": 0.0, "mean_nearest_neighbour_distances_Å": {"Ni–O": 2.07, "Fe–O": 2.11}}, "ground_state": {"method": "r²SCAN+U", "program": "dft", "energy_above_hull_meV_per_atom": 3}, "notes_on_the_results": {"notes": ["The cell's spins were started in the antiferromagnetic order that was found for Ni2GeO4, with its ions' orbitals filled as in the end members. No other start was tried, so a lower state may exist, and a real alloy's spins may be disordered. The mixing energy is taken from each end member's own lowest state, which for Fe2GeO4 is antiferromagnetic.", "The structure is the supercell's average, in Ni2GeO4's symmetry, and the atoms lie up to 0.05 Å from its sites. A learned potential took the relaxation's first steps, and DFT finished it."]}, "run_times": {"this_property": ["r²SCAN+U single point, 24 runs: from 4 s (14 atoms, 4×4×4 k-mesh, spin-polarised) to 78 s (28 atoms, 216 k-points, spin-polarised) on 4 vCPUs, summing to 7.9 min.", "r²SCAN+U single point, 3 runs (spin-polarised): from 13 s (28 atoms, 32 k-points, light settings) to 11 min (56 atoms, 96 k-points) on 16 vCPUs (AMD EPYC), summing to 12 min.", "r²SCAN+U relaxation, 2 runs (14 atoms, 4×4×4 k-mesh, spin-polarised): 8 s (5 steps) and 28 s (6 steps) on 4 vCPUs.", "r²SCAN+U relaxation, 6 runs (spin-polarised): from 13 s (14 atoms, 4×4×4 k-mesh, 4 steps) to 3.9 min (56 atoms, 3×3×3 k-mesh, 4 steps) on 16 vCPUs (AMD EPYC), summing to 7.2 min.", "r²SCAN+U single point with band energies (28 atoms, 216 k-points, bands at 64 k-points, spin-polarised): 4 s on one H100 GPU.", "r²SCAN+U single point with band energies (28 atoms, 216 k-points, bands at 6 k-points, spin-polarised): 54 s on 4 vCPUs (AMD EPYC 9R45).", "r²SCAN+U single point with band energies, 4 runs (spin-polarised): from 49 s (28 atoms, 216 k-points, bands at 10 k-points) to 12 min (56 atoms, 96 k-points, bands at 96 k-points) on 16 vCPUs (AMD EPYC), summing to 25 min.", "The learned potential PET-OMat, first guess at the structure, which DFT may not use (14 atoms): 10 s on 4 vCPUs (AMD EPYC).", "r²SCAN+U search for the lowest filling of the orbitals, 3 runs (spin-polarised, light settings): from 31 s (28 atoms, 8 k-points) to 2.6 min (14 atoms, 16 k-points) on 4 vCPUs (AMD EPYC), summing to 4.2 min.", "The learned potential PET-OMat, relaxations of the shaken end members, with the choice of their supercell (56 atoms): 18 s on 4 vCPUs (Intel Xeon).", "icet and the learned potential PET-OMat, search for a special quasirandom structure, and its relaxation to start DFT from (56 atoms): 27 s on 4 vCPUs (Intel Xeon).", "HSE06 single point (56 atoms, 12 k-points, spin-polarised): 6.6 min on 16 vCPUs (AMD EPYC).", "Together these used 14 vCPU-hours and 4 s of an H100.", "Its runs, timed or not, include those on its pure end members."]}}